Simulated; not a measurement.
{"formula": "Rb3Mn2Cl4F3", "space_group": "Imm2", "property": "Bader charges", "method": {"name": "r²SCAN+U (U = 1.7 eV on Mn), with Bader's analysis of the density", "program": "our DFT code", "known_error": "In our tests on over 100 crystals, our DFT code's and VASP's mean charges of an element differed by 0.01 e in the median, and by about 0.3 e at most, in perchlorates, where our DFT code's match a calculation with all the electrons."}, "notes": ["A Bader charge is not an oxidation state: in a salt it's usually smaller, and in an alloy it also counts how the atoms share the space.", "Our own script averages the atoms' charges, and gives any maximum of the density on a bond between two like atoms of a non-metal or metalloid to those atoms.", "The remaining notes are on the crystal's structure and ground state.", "In our tests on five chlorides and bromides, the gap in r²SCAN with a U was up to 1.5 eV too narrow. We have tested no fluoride, whose gap may be several eV too narrow.", "r²SCAN+U can choose the wrong magnetic order, or give one to a crystal that really has none."], "values": {"mean_charges_e": {"Rb": 0.87, "Mn": 1.57, "Cl": -0.81, "F": -0.84}, "mean_basin_volumes_Å3": {"Rb": 26.5, "Mn": 10.9, "Cl": 31.6, "F": 16.5}}, "structure": {"cell": {"a": 4.232, "b": 25.588, "c": 5.158}, "sites": [["Rb", "2a", 0, 0, 0], ["Rb", "4d", 0, 0.1844, 0.0857], ["Mn", "4d", 0, 0.4168, 0.0824], ["Cl", "4d", 0, 0.3138, 0.0874], ["Cl", "4d", 0, 0.4107, 0.5914], ["F", "2b", 0, 0.5, 0.1077], ["F", "4d", 0, 0.0814, 0.597]], "relaxed_in": "r²SCAN+U (U = 1.7 eV on Mn)", "starting_structure": "a calculated one from the Alexandria database"}, "ground_state": {"method": "r²SCAN+U", "program": "our DFT code", "energy_above_hull_meV_per_atom": 34, "magnetic_order": "antiferromagnetic"}, "run_times": {"this_property": ["Our DFT code, r²SCAN+U single point with Bader charges (24 atoms, 72 k-points, spin-polarised): 1.8 min on 16 vCPUs (Intel Xeon)."]}}